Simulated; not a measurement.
{"formula": "Ti4RuRh3", "space_group": "P4/mmm", "property": "vacancy", "of": {"defect": "Ti vacancy", "site": ["Ti", "2g", 0, 0, 0.3751], "charge": 0}, "method": {"name": "r²SCAN supercell, relaxed in a fixed cell", "program": "dft", "known_error": "In 25 pure metals the vacancy's energy was 0.3 eV from the measured one on average and up to 1.1 eV off; no alloy or metallic compound was checked, and of magnetic compounds only two oxides, whose O vacancies were 0.3 and 0.9 eV too high."}, "notes": ["It is in a supercell of 72 atoms that repeats every 9.4 Å.", "In the compound the chemical potential of Ti is at most its element's, and wherever it is lower, the vacancy costs less by as much.", "An element's sites are numbered in the order in which the structure lists them."], "structure": {"cell": {"a": 3.118, "c": 12.057}, "sites": [["Ti", "2g", 0, 0, 0.124], ["Ti", "2g", 0, 0, 0.3751], ["Ru", "1c", 0.5, 0.5, 0], ["Rh", "1d", 0.5, 0.5, 0.5], ["Rh", "2h", 0.5, 0.5, 0.2511]], "relaxed_in": "r²SCAN", "starting_structure": "a calculated one from the Alexandria database"}, "values": {"formation_energy_with_its_atom_put_in_its_element_eV": 1.4, "the_same_with_no_atom_moved_eV": 1.64, "element_as": "ω-Ti (space group P6/mmm, lower in r²SCAN than its usual form)", "change_of_net_moment_muB": 0.0}, "ground_state": {"method": "r²SCAN", "program": "dft", "energy_above_hull_meV_per_atom": 31, "magnetic_order": "none"}, "notes_on_the_results": {"notes": ["Of the sites that DFT relaxed, the cheapest is Ti2.", "Relaxing moves the nearest atoms: 8 Rh by 0.02 Å outwards on average; 6 Ti by 0.11 Å inwards on average.", "A learned potential (PET-OMat) gave DFT its first guesses, and found no other low minimum by pushing the atoms around this vacancy. Also relaxed: Ti1, 0.52 eV higher (its largest move is Rh's 0.21 Å)."]}, "run_times": {"this_property": ["The learned potential PET-OMat, relaxations of a supercell with a vacancy (71 atoms, 2 defect positions): 60 s on 16 vCPUs (AMD EPYC).", "r²SCAN relaxation in a fixed cell, 3 runs (3×3×3 k-mesh): from 3.6 min (72 atoms, 4 steps) to 7.0 min (71 atoms, 8 steps) on 16 vCPUs (AMD EPYC), summing to 17 min.", "r²SCAN single point, 7 runs (71 atoms): from 67 s (3×3×3 k-mesh) to 11 min (150 k-points) on 16 vCPUs, summing to 37 min.", "r²SCAN single point, 2 runs (8 atoms): 4 s (243 k-points) and 18 s (1,350 k-points) on 4 vCPUs (AMD EPYC).", "Together these used 15 vCPU-hours.", "Its runs, timed or not, include those on the perfect crystal, but not any shared ones behind its element's energy."]}}